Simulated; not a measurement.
{"formula": "Sr3Al2Si4", "space_group": "C2/m", "property": "plasma frequency and Fermi velocity", "method": {"name": "r²SCAN", "program": "The DFT code and BoltzTraP2 26.3.1", "known_error": "In our tests on 28 metals, its plasma frequencies missed the measured ones by 13% in the median and were mostly too high, most of all in the magnets Fe and FeSn, at 1.7 and 2.6 times the measured."}, "notes": ["BoltzTraP2 interpolated the bands from 282 irreducible k-points. The sums over the Fermi surface are at 300 K, without spin–orbit coupling. The plasma frequency is Drude's, unscreened. All electrons are taken to have one mean free path λ, which isn't calculated. Correlations that make electrons heavier are left out."], "structure": {"cell": {"a": 11.898, "b": 4.24, "c": 8.622, "beta": 94.03}, "sites": [["Sr", "2a", 0, 0, 0], ["Sr", "4i", 0.3339, 0, 0.3295], ["Al", "4i", 0.3898, 0, 0.7237], ["Si", "4i", 0.0587, 0, 0.3935], ["Si", "4i", 0.281, 0, 0.9535]], "relaxed_in": "r²SCAN", "starting_structure": "a calculated one from the Alexandria database"}, "values": {"plasma_frequency_eV": 3.73, "rms_fermi_velocity_1e5_m_per_s": 6.08, "resistivity_times_mean_free_path_1e-16_ohm_m2": 22.5, "lowest_plasma_frequency_eV": 2.38, "highest_plasma_frequency_eV": 4.72, "resistivity_times_mean_free_path_along_best_axis_1e-16_ohm_m2": 14.9, "resistivity_times_mean_free_path_along_worst_axis_1e-16_ohm_m2": 45.9}, "ground_state": {"method": "r²SCAN", "program": "dft", "energy_above_hull_meV_per_atom": 22, "magnetic_order": "none"}, "notes_on_the_results": {"notes": ["The plasma frequency is 4.72 eV along b, 3.72 at 24° from [10−1] and 2.38 at 6° from [101], with a root mean square of 3.73. On their own k-mesh, these sums have 0.35 states per eV and atom at the Fermi level.", "The resistivity times λ is 14.9 × 10⁻¹⁶ Ω m² along b, 22.3 at 24° from [10−1] and 45.9 at 6° from [101], with a harmonic mean of 22.5.", "The remaining notes are on the crystal's structure and ground state.", "Another structure of this formula, one built by analogy with a form of Sr₃Al₂Ge₄, in space group C2/m too but with its atoms arranged differently, lies 11 meV per atom below the crystal."]}, "run_times": {"this_property": ["r²SCAN single point with band energies, 3 runs (9 atoms, 240 k-points): from 8 s (bands at 112 k-points) to 24 s (bands at 282 k-points) on 16 vCPUs (AMD EPYC), summing to 40 s.", "BoltzTraP2, band interpolation and Boltzmann transport, 2 runs (9 atoms, 5 bands): 3 s (112 irreducible k-points) and 4 s (282 irreducible k-points) on 4 vCPUs (AMD EPYC).", "Together these used 11 vCPU-minutes."]}}